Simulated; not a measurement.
{"formula": "Ba3Ir(CN)3", "space_group": "P6_3/m", "property": "phonon spectrum", "method": {"name": "harmonic phonons by finite displacements in r²SCAN", "program": "The DFT code for the forces and phonopy 4.13 for the interpolation, with our own scripts for the force constants and sums", "known_error": "In our tests of r²SCAN on insulators without moments, the highest optical frequency at Γ, without any longitudinal shift, was typically 1.3% from the measured one (91 crystals) and the entropy at 298 K 1.2% (62), with nine in ten within about 6 and 4%, but one soft polar mode was 30% too low."}, "notes": ["The force constants are from frozen waves at 4 distinct wavevectors, on a superlattice that is at least 11 Å across.", "The LO–TO splitting is from Born charges and ε∞ found by perturbation theory with r²SCAN.", "The sums over the modes are given whether or not the crystal survives to each temperature, and leave out anharmonicity and thermal expansion.", "An instability between the calculated wavevectors could be missed, as could a weak one to a uniform strain.", "The Debye temperature is that of a Debye spectrum with the same mean frequency, and can lie far from the usual one, which rests on the sound waves.", "The values leave out spin–orbit coupling."], "caution": "Some of these results are doubtful; see the notes after them.", "values": {"has_imaginary_modes": false, "highest_frequency_cm-1": 1780, "optical_frequencies_at_gamma_cm-1": [48, 48, 51, 62, 63, 63, 64, 64, 66, 72, 72, 74, 74, 84, 87, 102, 109, 109, 110, 110, 110, 146, 160, 160, 167, 167, 172, 208, 208, 211, 213, 213, 220, 423, 424, 501, 501, 503, 503, 520, 520, 521, 521, 559, 559, 559, 559, 566, 567, 579, 581, 1688, 1688, 1717, 1717, 1764, 1780], "frequencies_at_zone_boundary_cm-1": {"M": [28, 34, 40, 42, 54, 54, 60, 61, 63, 64, 66, 69, 80, 80, 85, 90, 92, 94, 98, 99, 105, 108, 109, 120, 147, 151, 163, 166, 181, 199, 207, 208, 212, 213, 215, 216, 423, 424, 499, 502, 505, 505, 519, 519, 522, 522, 559, 559, 563, 565, 570, 570, 579, 580, 1689, 1692, 1720, 1746, 1776, 1777], "A": [45, 45, 45, 45, 56, 56, 60, 60, 60, 60, 78, 78, 96, 96, 100, 100, 100, 100, 112, 112, 112, 112, 118, 118, 157, 157, 157, 157, 160, 160, 230, 230, 230, 230, 243, 243, 423, 423, 501, 501, 501, 501, 517, 517, 517, 517, 558, 558, 558, 558, 566, 566, 592, 592, 1694, 1694, 1694, 1694, 1766, 1766], "L": [50, 50, 54, 54, 59, 59, 62, 62, 75, 75, 81, 81, 90, 90, 97, 97, 101, 101, 105, 105, 109, 109, 128, 128, 150, 150, 162, 162, 169, 169, 231, 231, 233, 233, 237, 237, 423, 423, 500, 500, 502, 502, 517, 517, 518, 518, 559, 559, 561, 561, 567, 567, 591, 591, 1695, 1695, 1703, 1703, 1765, 1765]}, "dispersion_cm-1": {"(ζ, 0, 0)": {"ζ = 0": [0, 0, 0, 48, 48, 51, 62, 63, 63, 64, 64, 66, 71, 72, 74, 74, 84, 87, 102, 109, 109, 110, 110, 131, 146, 160, 160, 167, 172, 206, 208, 208, 211, 213, 213, 220, 423, 424, 501, 503, 503, 505, 520, 520, 521, 521, 559, 559, 559, 566, 567, 571, 579, 581, 1688, 1688, 1717, 1763, 1764, 1780], "ζ = 1/4*": [11, 18, 37, 45, 53, 54, 56, 61, 63, 64, 67, 68, 75, 77, 78, 78, 86, 89, 100, 107, 107, 109, 112, 126, 147, 156, 163, 164, 176, 204, 207, 208, 212, 213, 214, 218, 423, 424, 499, 503, 504, 506, 519, 520, 521, 522, 557, 559, 562, 566, 568, 572, 579, 581, 1688, 1690, 1718, 1754, 1770, 1780], "ζ = 1/2": [28, 34, 40, 42, 54, 54, 60, 61, 63, 64, 66, 69, 80, 80, 85, 90, 92, 94, 98, 99, 105, 108, 109, 120, 147, 151, 163, 166, 181, 199, 207, 208, 212, 213, 215, 216, 423, 424, 499, 502, 505, 505, 519, 519, 522, 522, 559, 559, 563, 565, 570, 570, 579, 580, 1689, 1692, 1720, 1746, 1776, 1777]}, "(ζ, ζ, 0)": {"ζ = 0": [0, 0, 0, 48, 48, 51, 62, 63, 63, 64, 64, 66, 71, 72, 74, 74, 84, 87, 102, 109, 109, 110, 110, 131, 146, 160, 160, 167, 172, 206, 208, 208, 211, 213, 213, 220, 423, 424, 501, 503, 503, 505, 520, 520, 521, 521, 559, 559, 559, 566, 567, 571, 579, 581, 1688, 1688, 1717, 1763, 1764, 1780], "ζ = 1/3*": [40, 40, 41, 41, 42, 48, 62, 62, 62, 68, 72, 72, 77, 77, 86, 92, 92, 92, 102, 102, 102, 109, 112, 112, 147, 147, 156, 177, 189, 189, 207, 210, 210, 215, 215, 216, 424, 424, 496, 503, 506, 506, 518, 521, 521, 523, 557, 562, 562, 566, 570, 570, 580, 580, 1689, 1706, 1706, 1745, 1777, 1777], "ζ = 1/2": [28, 34, 40, 42, 54, 54, 60, 61, 63, 64, 66, 69, 80, 80, 85, 90, 92, 94, 98, 99, 105, 108, 109, 120, 147, 151, 163, 166, 181, 199, 207, 208, 212, 213, 215, 216, 423, 424, 499, 502, 505, 505, 519, 519, 522, 522, 559, 559, 563, 565, 570, 570, 579, 580, 1689, 1692, 1720, 1746, 1776, 1777]}, "(0, 0, ζ)": {"ζ = 0": [0, 0, 0, 48, 48, 51, 62, 63, 63, 64, 64, 66, 71, 71, 74, 74, 87, 102, 102, 109, 109, 110, 110, 110, 146, 160, 160, 167, 167, 172, 208, 208, 213, 213, 220, 261, 423, 424, 501, 501, 503, 503, 520, 520, 521, 521, 559, 559, 559, 559, 566, 567, 581, 591, 1688, 1688, 1717, 1717, 1764, 1780], "ζ = 1/4*": [25, 25, 49, 49, 51, 58, 58, 60, 65, 68, 68, 73, 87, 87, 89, 92, 92, 97, 104, 109, 109, 110, 110, 118, 151, 158, 158, 162, 162, 169, 219, 219, 222, 222, 226, 256, 422, 424, 501, 501, 502, 502, 519, 519, 519, 519, 559, 559, 559, 559, 566, 566, 585, 593, 1688, 1688, 1709, 1709, 1764, 1774], "ζ = 1/2": [45, 45, 45, 45, 56, 56, 60, 60, 60, 60, 78, 78, 96, 96, 100, 100, 100, 100, 112, 112, 112, 112, 118, 118, 157, 157, 157, 157, 160, 160, 230, 230, 230, 230, 243, 243, 423, 423, 501, 501, 501, 501, 517, 517, 517, 517, 558, 558, 558, 558, 566, 566, 592, 592, 1694, 1694, 1694, 1694, 1766, 1766]}}, "density_of_states": {"bin_width_cm-1": 100, "percent_of_modes": [30, 20, 10, 0, 5, 25, 0, 0, 0, 0, 0, 0, 0, 0, 0, 0, 4, 6]}, "mean_frequency_cm-1": 401, "mean_frequency_by_element_cm-1": {"Ba": 87, "Ir": 131, "C": 716, "N": 490}, "debye_temperature_of_the_mean_frequency_K": 769, "widest_gap_cm-1": 1095, "branch_groups": [{"branches": 24, "range_cm-1": [0, 131], "kinetic_energy_percent": {"Ba": 71, "Ir": 21}}, {"branches": 12, "range_cm-1": [146, 261], "kinetic_energy_percent": {"N": 78, "C": 13}}, {"branches": 2, "range_cm-1": [422, 424], "kinetic_energy_percent": {"C": 84, "N": 15}}, {"branches": 4, "range_cm-1": [496, 506], "kinetic_energy_percent": {"C": 73, "N": 19}}, {"branches": 4, "range_cm-1": [517, 523], "kinetic_energy_percent": {"C": 83, "N": 16}}, {"branches": 6, "range_cm-1": [557, 572], "kinetic_energy_percent": {"N": 50, "C": 45}}, {"branches": 2, "range_cm-1": [579, 593], "kinetic_energy_percent": {"C": 85, "N": 12}}, {"branches": 6, "range_cm-1": [1688, 1780], "kinetic_energy_percent": {"C": 59, "N": 41}}], "zero_point_energy_meV_per_atom": 74.6, "vibrational_free_energy_meV_per_atom": {"50 K": 74, "100 K": 70, "200 K": 53, "298 K": 27, "600 K": -85, "1000 K": -288}, "vibrational_entropy_J_per_K_mol_atoms": {"50 K": 4.5, "100 K": 11.2, "200 K": 21.0, "298 K": 28.1, "600 K": 42.6, "1000 K": 54.3}, "isochoric_heat_capacity_J_per_K_mol_atoms": {"50 K": 7.3, "100 K": 11.9, "200 K": 16.5, "298 K": 19.0, "600 K": 22.1, "1000 K": 23.6}, "isochoric_specific_heat_at_298_K_J_per_g_K": 0.279, "mean_on_site_force_constant_N_per_m": {"Ba": 77, "Ir": 433, "C": 551, "N": 419}, "rms_displacement_along_one_axis_at_298_K_Å": null, "rms_displacement_along_one_axis_at_0_K_Å": null, "rms_displacement_by_axis_at_298_K_Å": null}, "structure": {"cell": {"a": 9.267, "c": 5.793}, "sites": [["Ba", "6h", 0.3757, 0.0715, 0.25], ["Ir", "2c", "1/3", "2/3", 0.25], ["C", "6h", 0.1477, 0.6994, 0.25], ["N", "6h", 0.0303, 0.7262, 0.25]], "relaxed_in": "r²SCAN", "starting_structure": "a calculated one from the Materials Project"}, "ground_state": {"method": "r²SCAN", "program": "dft", "energy_above_hull_meV_per_atom": 0, "magnetic_order": "none"}, "notes_on_the_results": {"notes": ["No mode is imaginary at the wavevectors that were calculated. Between them the interpolation dips to 5i cm⁻¹ in a few modes, which is probably its own error.", "The optical frequencies at Γ are without the shift of the longitudinal modes, which takes none above the highest.", "The zone's boundary is listed only where a wave doubles the cell. The softest mode there has 70% of its kinetic energy on Ba and 23% on Ir, and moves the atoms mostly perpendicular to c. Ba moves furthest.", "The displacements are unsettled and may be far off, and the sums at 50 to 200 K are less sure than the rest, since they rest on the longest waves, which the interpolation makes too soft.", "The dispersion's lines are in the reciprocal axes of the conventional cell, and run from Γ up to the wave that doubles the primitive cell. A point with * is interpolated, which is least sure for the lowest branches, and can make a real mode imaginary. At ζ = 0 the longitudinal modes have their shift for that direction. Here the interpolation may well make the lowest modes too soft.", "The remaining notes are on the crystal's structure and ground state.", "At its size, the gap in r²SCAN is typically 20 to 40% too narrow, by our tests, and can be under half the real one."]}, "run_times": {"this_property": ["r²SCAN single point, 56 runs: from 16 s (20 atoms, 288 k-points) to 2.6 min (40 atoms, 144 k-points) on 16 vCPUs (AMD EPYC), summing to 93 min.", "r²SCAN DFPT permittivity and Born charges with their ground state (20 atoms, 96 k-points, further k-points of its own for the field's response): 30 s on 16 vCPUs (AMD EPYC).", "phonopy, phonon spectrum and thermal properties from given force constants (20 atoms): 10 s on 4 vCPUs (Intel Xeon).", "phonopy, phonon density of states from given force constants (20 atoms): 4 s on 4 vCPUs (Intel Xeon).", "phonopy, phonon dispersion from given force constants (20 atoms): 1 s on 4 vCPUs (Intel Xeon).", "Together these used 25 vCPU-hours."]}}